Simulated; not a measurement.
{"formula": "SrRu4B4", "space_group": "P4_2/n", "property": "Mössbauer parameters", "of": {"nucleus": "99Ru"}, "method": {"name": "r²SCAN", "program": "dft", "known_error": "In our tests its isomer shifts missed 11 measured ones by 0.06 mm/s on average, of a range of 1.9."}, "notes": ["The parameters are for atoms at rest. Velocities are for the γ ray of 89.4 keV. The coupling is eQVzz, for the excited level's tabulated quadrupole moment Q of +231 mb (Stone, IAEA, INDC(NDS)-0833, 2021).", "The isomer shift is against Ru metal, from the density at the nucleus by a straight line that is fitted to the measured shifts of 11 sites. Four of those are complex ions, which we calculated in salts of our own choice. We haven't compared this nucleus's calculated couplings with measured ones."], "structure": {"origin_choice": 2, "cell": {"a": 7.541, "c": 4.006}, "sites": [["Sr", "2a", 0.25, 0.25, 0.25], ["Ru", "8g", 0.1061, 0.6415, 0.1398], ["B", "8g", 0.0413, 0.9173, 0.1409]], "relaxed_in": "r²SCAN", "starting_structure": "a calculated one from the Alexandria database"}, "values": {"sites": {"Ru": {"isomer_shift_mm_per_s": -0.14, "quadrupole_coupling_mm_per_s": 0.74, "Vzz_1e21_V_per_m2": 9.56, "asymmetry": 0.44, "Vzz_axis": "at right angles to c"}}}, "ground_state": {"method": "r²SCAN", "program": "dft", "energy_above_hull_meV_per_atom": 32, "magnetic_order": "none"}, "notes_on_the_results": {"notes": ["By Löwdin's projections, Ru's d orbitals hold 7.16 electrons, and dxy + dx²−y² − (dxz + dyz)/2 − dz² is −0.13, with z along the axis of Vzz. These counts move charge from anions to cations, so they compare only between sites with like neighbours, and to about 0.03 electron. A positive imbalance makes Vzz more positive, but uneven p orbitals, which aren't counted, often outweigh it."]}, "run_times": {"this_property": ["r²SCAN single point with electric field gradients, 2 runs (18 atoms): 10 s (400 k-points) and 14 s (792 k-points) on 16 vCPUs (AMD EPYC).", "r²SCAN single point (18 atoms, 400 k-points): 13 s on 16 vCPUs (AMD EPYC).", "Together these used 9.9 vCPU-minutes."]}}